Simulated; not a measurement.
{"formula": "BaMg2(PO4)2", "space_group": "P-3", "property": "lattice thermal conductivity", "of": {"temperature_K": 300}, "method": {"name": "harmonic phonons by finite displacements in r²SCAN", "program": "Our DFT code for the forces and phonopy 4.13 for the interpolation, with our own scripts for the force constants and sums", "known_error": "In our tests of r²SCAN, 11 of 136 crystals with a measured structure had an imaginary mode, and in 7 crystals whose lowest mode was at 20i to 73i cm⁻¹, VASP's lay within 9 cm⁻¹ of it."}, "notes": ["The remaining notes are on the crystal's structure and ground state.", "The gap in r²SCAN is typically 20 to 30% too narrow, by our tests."], "caution": "Some of these results are doubtful; see the notes after them.", "structure": {"cell": {"a": 5.338, "c": 8.069}, "sites": [["Ba", "1a", 0, 0, 0], ["Mg", "2d", "1/3", "2/3", 0.3099], ["P", "2d", "1/3", "2/3", 0.7309], ["O", "2d", "1/3", "2/3", 0.5435], ["O", "6g", 0.0337, 0.438, 0.7984]], "relaxed_in": "r²SCAN", "starting_structure": "a calculated one, made by putting other elements into a structure from the Materials Project or the Crystallography Open Database and relaxing it with the learned potential PET-OMat"}, "values": {"conductivity_W_per_m_K": null}, "ground_state": {"method": "r²SCAN", "program": "our DFT code", "energy_above_hull_meV_per_atom": 26, "magnetic_order": "none"}, "notes_on_the_results": {"notes": ["No conductivity was calculated, since the Boltzmann equation needs every phonon to be real.", "There are imaginary modes at 2 of the 4 wavevectors that were calculated. The lowest calculated mode is 33i cm⁻¹ at L. It has 47% of its kinetic energy on Ba and 36% on O, and moves the atoms mostly perpendicular to c. O moves furthest. So the crystal would distort at 0 K, unless zero-point motion prevents it. Heat can make such a structure stable, which harmonic phonons can't show.", "The remaining notes are on the crystal's structure and ground state.", "The crystal lies 26 meV per atom above another structure of this formula, one from OQMD in space group R-3."]}, "run_times": {"this_property": ["Our DFT code, r²SCAN single point, 15 runs (13 atoms, 72 k-points): 12 to 22 s each on 4 vCPUs (AMD EPYC), summing to 4.8 min.", "Our DFT code, r²SCAN single point, 49 runs (26 atoms, 36 k-points): 7 to 13 s each on 16 vCPUs, summing to 8.3 min.", "Our DFT code, r²SCAN DFPT permittivity and Born charges with their ground state (13 atoms, 48 k-points, further k-points of its own for the field's response): 12 s on 4 vCPUs (AMD EPYC 9R45).", "phonopy, phonon spectrum and thermal properties from given force constants (13 atoms): 13 s on 4 vCPUs (Intel Xeon).", "phonopy, phonon density of states from given force constants (13 atoms): 6 s on 4 vCPUs (Intel Xeon).", "Together these used 2.6 vCPU-hours."]}}